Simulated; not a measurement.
{"material": "amorphous Si₇₂Ca₂₈ oxynitride with 32% N", "nominal_atomic_percent": {"Ca": 11.28, "N": 19.11, "O": 40.61, "Si": 29.0}, "how_its_cells_were_made": "The learned potential PET-MAD-S 1.6 cooled 6 melts of about 101 atoms (starting temperature 3600 to 4200 K) at 80 to 93 K/ps, with its pressure corrected to DFT's, to 45% of their starting temperature, and then to 300 K in a few ps. VASP, in r²SCAN+rVV10 without spin, then relaxed each glass's atoms and volume at 0 K. Springs kept the hot anions from pairing. So fast a quench leaves more disorder than a real glass has, and the composition may really crystallise or unmix.", "cells": 6, "density": {"method": "The volume that VASP's r²SCAN+rVV10 gave after the learned potential's quench.", "known_error": "It was 4% from the measured density (root mean square) in 45 oxide glasses and dense films.", "g_per_cm3": 2.75}, "thermal_conductivity": {"method": "Calculated by the harmonic theory of Allen and Feldman, in r²SCAN+rVV10 without spin, by our plane-wave PAW DFT code. That relaxed each cell's atoms again at its volume, to 0.003 eV/Å, and found its force constants by perturbation theory, at 500 eV and Γ. They were interpolated to 4×4×4 wavevectors, with the long-ranged forces of the Born charges. A mode's diffusivity sums its couplings to the others by the heat flux, and we gave that sum's delta function a Gaussian's standard deviation of 1.4 to 1.5 meV, which is four spacings of the lower half of the modes. The modes have Bose–Einstein statistics, and the structure is frozen at every temperature. Anharmonicity, the long free paths of sound waves, any electrons' heat and a film's interfaces are left out.", "known_error": "It usually reads low, and it failed its check on films. For about 55 bulk oxide glasses at room temperature, it gave a median 0.8 of the measured value, and 0.65 to 1.1 for eight in ten. About a quarter of those were measured as diffusivities, which we multiplied by our own heat capacities. For 19 oxide and nitride films the median was 0.8 too, but that range was 0.5 to 1.6, and it predicted the changes between one laboratory's films no better than assuming none. In–Zn and In–Ga–Zn oxides read 0.45 to 0.75, and no oxide of Hf or Zr could be checked. Other temperatures are nearly unchecked, and the cold values can be much lower still, as Si₃N₄'s was at 100 K.", "numerical_tests": "In tests on three to fourteen oxide cells each, other k-points, a higher cutoff or HSE06 moved the value at 300 K by under 2%. Twice the atoms moved Al₂O₃'s by 2%, and SiO₂'s by −1 ± 8%. VASP's force constants, with our own sum, agreed within 3% in two cells.", "at_300_k_w_per_m_k": 0.921, "its_standard_error_over_the_cells": 0.02, "by_cell_at_300_k_w_per_m_k": {"1": 0.97, "2": 0.838, "3": 0.898, "4": 0.932, "5": 0.952, "6": 0.938}, "thermal_diffusivity_at_300_k_mm2_per_s": 0.469, "by_temperature_w_per_m_k": {"100 K": 0.441, "150 K": 0.629, "200 K": 0.759, "250 K": 0.852, "300 K": 0.921, "400 K": 1.01, "500 K": 1.07, "600 K": 1.11}}, "minimum_thermal_conductivity": {"method": "Cahill and Pohl's formula, for comparison, with the speeds of sound from Voigt's averages of VASP's r²SCAN+rVV10 elastic constants. For those a learned potential proposed how the ions follow a strain.", "known_error": "For about 75 oxides and nitrides, the value at 300 K was a median 1.0 times the measured one, and 0.7 to 1.6 for eight in ten. Such cells' Young's moduli average about a fifth under the measured ones, so the speeds are probably a tenth low.", "longitudinal_and_transverse_speeds_km_per_s": [6.67, 3.85], "at_300_k_w_per_m_k": 1.2, "at_high_temperature_w_per_m_k": 1.4}, "thermodynamics": {"method": "Our harmonic sums over the same r²SCAN+rVV10 modes of our DFT code, at constant volume.", "known_error": "They weren't checked against measurements. They leave out anharmonicity, expansion, the glass transition and the configurational entropy.", "heat_capacity_j_per_g_k": {"100 K": 0.254, "150 K": 0.404, "200 K": 0.528, "250 K": 0.631, "300 K": 0.715, "400 K": 0.84, "500 K": 0.922, "600 K": 0.977}, "vibrational_entropy_at_300_k_j_per_k_and_mole_of_atoms": 14.6, "zero_point_energy_mev_per_atom": 96.1}, "vibrations": {"method": "Our sums over the same harmonic r²SCAN+rVV10 modes and Allen–Feldman diffusivities of our DFT code, with the cells pooled. A participation ratio is 1 where all atoms share a mode's energy equally.", "known_error": "They weren't checked against measurements. In four cells of various glasses, VASP's wavenumbers agreed within about 5 cm⁻¹ (root mean square). So small a cell describes the lowest band poorly, and overstates a localised mode's participation ratio.", "columns": ["per cent of the modes", "their mean diffusivity in mm²/s", "per cent of the conductivity at 300 K", "their mean participation ratio at Γ", "per cent of the infrared intensity at Γ, by the Born charges of every cell"], "by_wavenumber_per_cm": {"0 to 100": [4.9, 0.878, 14.5, 0.27, 0.6], "100 to 200": [13.7, 0.64, 28.5, 0.35, 2.6], "200 to 300": [13.7, 0.526, 21.8, 0.42, 3.5], "300 to 400": [12.9, 0.427, 14.9, 0.46, 4.7], "400 to 500": [11.9, 0.364, 10.2, 0.44, 9.1], "500 to 600": [7.0, 0.256, 3.6, 0.37, 5.0], "600 to 700": [5.7, 0.22, 2.0, 0.28, 4.2], "700 to 800": [6.1, 0.183, 1.4, 0.26, 6.9], "800 to 900": [5.9, 0.14, 0.8, 0.17, 15.8], "900 to 1000": [7.1, 0.182, 1.0, 0.17, 24.1], "1000 to 1100": [6.9, 0.229, 0.9, 0.17, 15.0], "1100 to 1200": [3.5, 0.206, 0.3, 0.09, 6.3], "1200 to 1300": [0.6, 0.082, 0.0, 0.03, 1.6], "1300 to 1400": [0.1, 0.034, 0.0, 0.02, 0.5]}}, "dielectric_response": {"method": "Perturbation theory in r²SCAN+rVV10 by our DFT code, on a shifted 2×2×2 mesh, with the ions' part from the harmonic modes at Γ. One soft mode can dominate that part in a cell, so these are medians over every cell.", "known_error": "These weren't themselves checked against measurements. In 356 oxide cells both constants were a median 2% above those of a method in VASP, whose static constant erred by about 25% against measured oxides. That one was 1.6 to 1.8 times too high for five of nine films with much La or Zr, and only 0.4 to 0.6 of the four highest measured constants, those of Nb₂O₅, SrTa₂O₆, LaLuO₃ and a bismuth borate.", "electronic_dielectric_constant": 2.95, "static_dielectric_constant": 8.13, "mean_born_charges_e": {"Ca": 2.38, "N": -2.16, "O": -1.86, "Si": 3.1}}, "run_times": ["r²SCAN+rVV10 relaxation, perturbation theory with a field and Allen–Feldman sums in our DFT code, 6 runs (97 to 104 atoms): 385 to 467 s each on 16 vCPUs (AMD EPYC)."]}